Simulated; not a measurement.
{"material": "Pb(001) on Ta₂O₅(100) (B-type pentoxide structure)", "family": "metal films on oxides and halides", "design": {"metal": "Pb(001)", "substrate": "Ta2O5(100)"}, "interface": "Pb(001) on Ta₂O₅(100) (B-type pentoxide structure)", "metal_structure": "fcc", "model": "A clean film on a clean face, at 0 K. It is strained to a common cell with at least six of its atoms to a layer, and never to a smaller one or a multiple of that, even where the two lattices match, so it usually meets the face at many different sites. The work of adhesion is the work to part them, or twice the metal's surface energy if that is less. The contact angle follows from it by the Young–Dupré equation.", "method": "r²SCAN+rVV10 with PAW at 450 eV, in the DFT code. The learned potential PET-MAD searched for the face's reconstruction and the film's placing, and DFT relaxed the lowest that it found, with the ceramic's lower half held and the film's outer layers rigid. There is no dipole correction. Each material's crystal and surface energy, and an insulator's band edges, were calculated once beforehand, and aren't among this design's timed runs.", "check_against_measurements": {"summary": "The work of adhesion was compared with published wetting, mostly read at second hand (Harding 1970, Ogino 1973, Li 1992, Gladkikh 2015, and others). Nearly all is of liquid drops, whose works were divided by 0.78, the median ratio of the liquids' measured tensions to the calculated surface energies. On 46 pairs, changes were 0.73 J/m² off, against 0.84 for predicting none, but changes of substrate alone were no better than predicting none, and Fe, Co and Ni on silica came out about 1 J/m² too low. So the least change is supported only for a change of metal. A single contact angle, fitted to all pairs, does better, at 0.60. Pairs that reacted in the laboratory were left out, though some are allowed here, such as Ti on MgO. The angle was not scored, and the height and the barrier are unchecked. Three pairs that were found later, on Y₂O₃ and BaTiO₃, were missed by 0.4 to 0.6 J/m², and leave those figures nearly as they are. Only 16 of the listed crystals were compared, so the rest are unchecked, as are films of Sb, Bi and compounds.", "properties": {"work of adhesion": {"bar": "missed, with an error in a change of 0.73 J/m² where at most 0.45 was allowed, and 73% of signs right where 80% were needed", "least_change_taken_as_resolved": "0.8 J/m²"}}, "failed": {"a work of adhesion's change between two substrates": "an error in a change of 0.68 J/m², against a bar of 0.45 and 0.60 for predicting no change"}}, "warnings": ["A barrier below about 1 eV may be no barrier at all, since r²SCAN's Fermi level stops near its own conduction edge, which lies up to 0.8 eV below HSE06's.", "There is no Hubbard U, and no spin unless the metal is a magnet, so electrons that pass to the oxide's cations are poorly described."], "work_of_adhesion_J_per_m2": 0.41, "work_to_part_J_per_m2": 0.41, "work_to_part_before_sides_relax_J_per_m2": 0.44, "work_to_part_by_PET_MAD_J_per_m2": 0.28, "given_back_as_sides_relax_J_per_m2": {"film": 0.01, "ceramic": 0.02}, "contact_angle_degrees": 97, "metal_surface_energy_J_per_m2": 0.47, "ceramic_surface_energy_mean_of_both_faces_J_per_m2": 1.26, "first_layer_above_highest_ceramic_atom_angstrom": 2.7, "first_layer_to_nearest_ceramic_atom": {"Pb–O": {"least_angstrom": 2.77, "mean_angstrom": 3.19, "film_atoms": 9, "film_atoms_near_the_least": 4, "near_means_within_angstrom": 0.35}, "Pb–Ta": {"least_angstrom": 3.99, "mean_angstrom": 4.06, "film_atoms": 9, "film_atoms_near_the_least": 9, "near_means_within_angstrom": 0.35}}, "in_the_top_angstrom_of_a_cell_of_the_bare_face": "4 O and 2 Ta", "area_angstrom2": 106.8, "film_principal_strains": [0.0397, -0.0695], "angle_as_laid_between_film_shortest_in_plane_bond_and_face_shortest_repeat_degrees": 42.3, "k_mesh": [5, 1, 1], "electron_barrier_with_HSE06_edges_eV": 0.41, "ceramic_HSE06_gap_on_its_mesh_eV": 4.79, "barrier_range_over_the_middle_atoms_eV": 0.08, "barrier_definition": "The bulk's HSE06 conduction edge, lined up on the electrostatic potential at the slab's middle atoms, less the slab's r²SCAN+rVV10 Fermi level. The range is the span of those atoms' line-ups. That span is between single sites of a thin, relaxed slab, and isn't the mean's error. In 173 test designs the innermost atoms alone moved the mean by at most about 0.25 eV.", "bulk_HSE06_and_r2SCAN_edges_seconds_on_16_CPUs": 100, "crystals": ["Ta₂O₅ is indexed in C2/c, with a = 12.782 Å, b = 4.846 Å, c = 5.512 Å, β = 104.2°, as DFT relaxed it. It started from the Crystallography Open Database's entry 1528678, of Nb2O5, which PET-MAD relaxed first."], "structure_relaxed_by_PET_MAD": {"cell_angstrom": [[4.846, 0.0, 0.0], [0.0, 22.049, 0.0], [0.0, 0.0, 33.007]], "elements": ["O", "O", "O", "O", "O", "O", "O", "O", "Ta", "Ta", "Ta", "Ta", "Ta", "Ta", "Ta", "Ta", "O", "O", "O", "O", "O", "O", "O", "O", "O", "O", "O", "O", "O", "O", "O", "O", "O", "O", "O", "O", "O", "O", "O", "O", "Ta", "Ta", "Ta", "Ta", "Ta", "Ta", "Ta", "Ta", "O", "O", "O", "O", "O", "O", "O", "O", "O", "O", "O", "O", "O", "O", "O", "O", "Ta", "Ta", "Ta", "Ta", "Ta", "Ta", "Ta", "Ta", "O", "O", "O", "O", "O", "O", "O", "O", "O", "O", "O", "O", "O", "O", "O", "O", "O", "O", "O", "O", "O", "O", "O", "O", "Ta", "Ta", "Ta", "Ta", "Ta", "Ta", "Ta", "Ta", "O", "O", "O", "O", "O", "O", "O", "O", "Pb", "Pb", "Pb", "Pb", "Pb", "Pb", "Pb", "Pb", "Pb", "Pb", "Pb", "Pb", "Pb", "Pb", "Pb", "Pb", "Pb", "Pb", "Pb", "Pb", "Pb", "Pb", "Pb", "Pb", "Pb", "Pb", "Pb", "Pb", "Pb", "Pb", "Pb", "Pb", "Pb", "Pb", "Pb", "Pb"], "positions_angstrom": [[0.146, 0.429, 5.5], [0.146, 5.942, 5.5], [0.146, 11.454, 5.5], [0.146, 16.966, 5.5], [4.702, 3.185, 5.5], [4.702, 8.697, 5.5], [4.702, 14.21, 5.5], [4.702, 19.722, 5.5], [1.08, 4.433, 6.303], [1.08, 9.945, 6.303], [1.08, 15.458, 6.303], [1.08, 20.97, 6.303], [3.768, 1.677, 6.302], [3.768, 7.189, 6.302], [3.768, 12.701, 6.302], [3.768, 18.213, 6.302], [2.29, 2.927, 6.341], [2.29, 8.439, 6.341], [2.29, 13.951, 6.341], [2.29, 19.464, 6.341], [2.558, 5.682, 6.339], [2.558, 11.194, 6.339], [2.558, 16.707, 6.339], [2.558, 0.17, 6.339], [0.487, 4.53, 8.094], [0.487, 10.042, 8.094], [0.487, 15.554, 8.094], [0.487, 21.066, 8.094], [4.358, 1.773, 8.094], [4.358, 7.285, 8.094], [4.358, 12.797, 8.094], [4.358, 18.31, 8.094], [2.701, 3.645, 9.439], [2.701, 9.157, 9.439], [2.701, 14.669, 9.439], [2.701, 20.181, 9.439], [2.145, 0.889, 9.439], [2.145, 6.401, 9.439], [2.145, 11.913, 9.439], [2.145, 17.425, 9.439], [3.649, 2.117, 9.828], [3.649, 7.629, 9.828], [3.649, 13.141, 9.828], [3.649, 18.653, 9.828], [1.196, 4.873, 9.827], [1.196, 10.385, 9.827], [1.196, 15.897, 9.827], [1.196, 21.409, 9.827], [4.496, 0.32, 10.637], [4.496, 5.832, 10.637], [4.496, 11.344, 10.637], [4.496, 16.856, 10.637], [0.35, 3.076, 10.637], [0.35, 8.588, 10.637], [0.35, 14.1, 10.637], [0.35, 19.612, 10.637], [2.768, 2.0, 11.774], [2.769, 7.513, 11.774], [2.769, 13.024, 11.773], [2.768, 18.535, 11.774], [2.077, 4.757, 11.773], [2.077, 10.27, 11.773], [2.077, 15.781, 11.774], [2.077, 21.294, 11.774], [3.632, 0.189, 12.535], [3.632, 5.7, 12.532], [3.633, 11.213, 12.533], [3.632, 16.726, 12.536], [1.213, 2.945, 12.534], [1.213, 8.458, 12.534], [1.212, 13.97, 12.531], [1.212, 19.482, 12.532], [4.567, 4.183, 12.97], [4.566, 9.695, 12.97], [4.566, 15.207, 12.97], [4.567, 20.72, 12.971], [0.278, 1.428, 12.968], [0.279, 6.94, 12.968], [0.278, 12.452, 12.969], [0.277, 17.964, 12.969], [1.929, 3.309, 14.306], [1.929, 8.825, 14.306], [1.93, 14.332, 14.302], [1.931, 19.841, 14.302], [2.914, 0.555, 14.305], [2.914, 6.071, 14.299], [2.916, 11.576, 14.304], [2.916, 17.083, 14.309], [0.137, 4.921, 16.067], [0.14, 10.434, 16.084], [0.136, 15.937, 16.079], [0.13, 21.448, 16.062], [4.722, 2.156, 16.069], [4.72, 7.678, 16.079], [4.713, 13.184, 16.085], [4.714, 18.688, 16.072], [1.343, 3.407, 16.072], [1.345, 8.92, 16.073], [1.343, 14.427, 16.068], [1.342, 19.936, 16.068], [3.51, 0.639, 16.07], [3.51, 6.158, 16.064], [3.508, 11.672, 16.068], [3.507, 17.178, 16.076], [2.298, 1.911, 16.947], [2.295, 7.42, 16.937], [2.284, 12.923, 16.933], [2.288, 18.438, 16.936], [2.563, 4.673, 16.916], [2.568, 10.175, 16.938], [2.564, 15.67, 16.933], [2.556, 21.195, 16.915], [3.382, 14.224, 19.665], [6.066, 11.728, 19.65], [3.877, 9.278, 19.667], [2.878, 19.094, 19.741], [5.55, 16.66, 19.79], [2.29, 23.978, 19.719], [4.989, 21.564, 19.885], [1.72, 28.864, 19.688], [4.433, 26.404, 19.859], [5.826, 14.145, 22.117], [3.635, 11.721, 22.089], [1.476, 9.288, 22.111], [5.293, 19.062, 22.218], [3.126, 16.608, 22.173], [4.714, 23.992, 22.263], [2.571, 21.535, 22.236], [4.136, 28.916, 22.173], [2.017, 26.445, 22.226], [3.373, 14.199, 25.03], [6.065, 11.75, 25.03], [3.912, 9.3, 25.03], [2.835, 19.099, 25.03], [5.527, 16.649, 25.03], [2.296, 23.999, 25.03], [4.988, 21.549, 25.03], [1.758, 28.899, 25.03], [4.45, 26.449, 25.03], [5.796, 14.199, 27.507], [3.642, 11.75, 27.507], [1.489, 9.3, 27.507], [5.258, 19.099, 27.507], [3.104, 16.649, 27.507], [4.719, 23.999, 27.507], [2.566, 21.549, 27.507], [4.181, 28.899, 27.507], [2.027, 26.449, 27.507]]}, "structure_relaxed_by_DFT": {"cell_angstrom": [[4.846, 0.0, 0.0], [0.0, 22.049, 0.0], [0.0, 0.0, 33.007]], "elements": ["O", "O", "O", "O", "O", "O", "O", "O", "Ta", "Ta", "Ta", "Ta", "Ta", "Ta", "Ta", "Ta", "O", "O", "O", "O", "O", "O", "O", "O", "O", "O", "O", "O", "O", "O", "O", "O", "O", "O", "O", "O", "O", "O", "O", "O", "Ta", "Ta", "Ta", "Ta", "Ta", "Ta", "Ta", "Ta", "O", "O", "O", "O", "O", "O", "O", "O", "O", "O", "O", "O", "O", "O", "O", "O", "Ta", "Ta", "Ta", "Ta", "Ta", "Ta", "Ta", "Ta", "O", "O", "O", "O", "O", "O", "O", "O", "O", "O", "O", "O", "O", "O", "O", "O", "O", "O", "O", "O", "O", "O", "O", "O", "Ta", "Ta", "Ta", "Ta", "Ta", "Ta", "Ta", "Ta", "O", "O", "O", "O", "O", "O", "O", "O", "Pb", "Pb", "Pb", "Pb", "Pb", "Pb", "Pb", "Pb", "Pb", "Pb", "Pb", "Pb", "Pb", "Pb", "Pb", "Pb", "Pb", "Pb", "Pb", "Pb", "Pb", "Pb", "Pb", "Pb", "Pb", "Pb", "Pb", "Pb", "Pb", "Pb", "Pb", "Pb", "Pb", "Pb", "Pb", "Pb"], "positions_angstrom": [[0.146, 0.429, 5.5], [0.146, 5.942, 5.5], [0.146, 11.454, 5.5], [0.146, 16.966, 5.5], [4.702, 3.185, 5.5], [4.702, 8.697, 5.5], [4.702, 14.21, 5.5], [4.702, 19.722, 5.5], [1.08, 4.433, 6.303], [1.08, 9.945, 6.303], [1.08, 15.458, 6.303], [1.08, 20.97, 6.303], [3.768, 1.677, 6.302], [3.768, 7.189, 6.302], [3.768, 12.701, 6.302], [3.768, 18.213, 6.302], [2.29, 2.927, 6.341], [2.29, 8.439, 6.341], [2.29, 13.951, 6.341], [2.29, 19.464, 6.341], [2.558, 5.682, 6.339], [2.558, 11.194, 6.339], [2.558, 16.707, 6.339], [2.558, 0.17, 6.339], [0.487, 4.53, 8.094], [0.487, 10.042, 8.094], [0.487, 15.554, 8.094], [0.487, 21.066, 8.094], [4.358, 1.773, 8.094], [4.358, 7.285, 8.094], [4.358, 12.797, 8.094], [4.358, 18.31, 8.094], [2.701, 3.645, 9.439], [2.701, 9.157, 9.439], [2.701, 14.669, 9.439], [2.701, 20.181, 9.439], [2.145, 0.889, 9.439], [2.145, 6.401, 9.439], [2.145, 11.913, 9.439], [2.145, 17.425, 9.439], [3.649, 2.117, 9.828], [3.649, 7.629, 9.828], [3.649, 13.141, 9.828], [3.649, 18.653, 9.828], [1.196, 4.873, 9.827], [1.196, 10.385, 9.827], [1.196, 15.897, 9.827], [1.196, 21.409, 9.827], [4.496, 0.32, 10.637], [4.496, 5.832, 10.637], [4.496, 11.344, 10.637], [4.496, 16.856, 10.637], [0.35, 3.076, 10.637], [0.35, 8.588, 10.637], [0.35, 14.1, 10.637], [0.35, 19.612, 10.637], [2.769, 2.016, 11.75], [2.768, 7.529, 11.75], [2.769, 13.039, 11.749], [2.769, 18.55, 11.75], [2.073, 4.771, 11.75], [2.073, 10.284, 11.751], [2.074, 15.796, 11.751], [2.074, 21.307, 11.75], [3.622, 0.22, 12.552], [3.622, 5.732, 12.548], [3.621, 11.245, 12.552], [3.62, 16.757, 12.557], [1.221, 2.976, 12.554], [1.221, 8.489, 12.555], [1.22, 14.0, 12.55], [1.22, 19.511, 12.549], [4.567, 4.204, 12.952], [4.568, 9.716, 12.952], [4.57, 15.228, 12.953], [4.57, 20.74, 12.952], [0.272, 1.448, 12.953], [0.272, 6.962, 12.954], [0.272, 12.473, 12.954], [0.273, 17.984, 12.953], [1.927, 3.31, 14.307], [1.929, 8.828, 14.309], [1.939, 14.334, 14.3], [1.938, 19.84, 14.297], [2.905, 0.558, 14.299], [2.896, 6.073, 14.293], [2.901, 11.58, 14.302], [2.91, 17.088, 14.308], [0.132, 4.934, 15.997], [0.129, 10.443, 16.018], [0.136, 15.953, 16.01], [0.138, 21.467, 15.989], [4.691, 2.175, 16.058], [4.706, 7.68, 16.042], [4.695, 13.201, 16.039], [4.68, 18.72, 16.052], [1.322, 3.418, 16.082], [1.326, 8.93, 16.084], [1.329, 14.441, 16.07], [1.327, 19.95, 16.067], [3.507, 0.646, 16.074], [3.501, 6.163, 16.064], [3.5, 11.681, 16.076], [3.504, 17.19, 16.088], [2.26, 1.895, 16.891], [2.281, 7.424, 16.899], [2.262, 12.929, 16.905], [2.24, 18.425, 16.893], [2.562, 4.667, 16.896], [2.557, 10.184, 16.916], [2.564, 15.675, 16.911], [2.565, 21.185, 16.89], [3.53, 14.105, 19.529], [5.968, 11.793, 19.53], [4.105, 9.124, 19.584], [2.937, 19.036, 19.627], [5.382, 16.78, 19.588], [2.299, 23.99, 19.657], [4.911, 21.622, 19.721], [1.692, 28.92, 19.634], [4.61, 26.296, 19.704], [5.836, 14.151, 21.968], [3.674, 11.71, 21.968], [1.527, 9.296, 21.999], [5.272, 19.061, 22.091], [3.108, 16.597, 21.968], [4.739, 23.981, 22.18], [2.551, 21.53, 22.037], [4.212, 28.883, 22.095], [2.081, 26.435, 22.049], [3.384, 14.178, 24.818], [6.076, 11.728, 24.818], [3.923, 9.278, 24.818], [2.846, 19.078, 24.818], [5.538, 16.628, 24.818], [2.308, 23.977, 24.818], [5.0, 21.528, 24.818], [1.769, 28.877, 24.818], [4.461, 26.427, 24.818], [5.807, 14.178, 27.295], [3.654, 11.728, 27.295], [1.5, 9.278, 27.295], [5.269, 19.078, 27.295], [3.115, 16.628, 27.295], [4.73, 23.977, 27.295], [2.577, 21.528, 27.295], [4.192, 28.877, 27.295], [2.038, 26.427, 27.295]]}, "run_times": ["search of a film's placings with PET-MAD (148 atoms): 124 s on 16 vCPUs (AMD EPYC).", "r²SCAN+rVV10 relaxation of a slab, 5 runs (36 to 148 atoms): 62 to 400 s each on 16 vCPUs (AMD EPYC).", "r²SCAN+rVV10 levels of a slab (148 atoms): 87 s on 16 vCPUs (AMD EPYC)."]}